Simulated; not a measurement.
{"formula": "AgCoF4", "space_group": "P-1", "property": "electric field gradients and quadrupole couplings", "method": {"name": "r²SCAN+U (U = 2.3 eV on Co)", "program": "dft", "known_error": "In our tests on 74 crystals, none a known magnet or with a U, 83 quadrupole couplings lay typically 10% from the measured ones, but small ones can be far off, and in four salts with nearly degenerate d orbitals Fe's Mössbauer splittings were mostly 1.6 to 3 times too large."}, "notes": ["The gradients are for atoms at rest. Vzz is the tensor's principal value of largest size. A coupling is the size of eQVzz/h, for the isotope's tabulated quadrupole moment Q (Stone, IAEA, INDC(NDS)-0833, 2021). A site's number counts its element's sites in the structure's order.", "The gradients are those of the magnetic state, whose order, uneven filling of the orbitals or slight distortion can give a site a gradient or an asymmetry that the structure's symmetry forbids. Where it makes a site's atoms differ, the largest is given. An NQR line leaves out the hyperfine field of that order, which would split it.", "The remaining notes are on the crystal's structure and ground state.", "In our tests on five chlorides and bromides, the gap in r²SCAN with a U was up to 1.5 eV too narrow. We have tested no fluoride, whose gap may be several eV too narrow.", "r²SCAN+U can choose the wrong magnetic order, or give one to a crystal that really has none.", "With a U, an order of the d orbitals can distort a crystal far more than it really does."], "caution": "Some of these results are doubtful; see the notes after them.", "structure": {"cell": {"a": 3.973, "b": 5.96, "c": 7.038, "alpha": 79.27, "beta": 89.73, "gamma": 89.85}, "sites": [["Ag", "2i", 0.2479, 0.4103, 0.272], ["Co", "2i", 0.2498, 0.1112, 0.8303], ["F", "2i", 0.249, 0.3305, 0.5998], ["F", "2i", 0.2496, 0.9141, 0.1223], ["F", "2i", 0.2505, 0.3537, 0.9558], ["F", "2i", 0.2536, 0.8522, 0.7341]], "relaxed_in": "r²SCAN+U (U = 2.3 eV on Co)", "starting_structure": "a calculated one from the Alexandria database"}, "values": {"sites": {"Ag": {"Vzz_1e21_V_per_m2": -6.26, "asymmetry": 0.65}, "Co": {"Vzz_1e21_V_per_m2": 9.9, "asymmetry": 0.49, "Vzz_axis": "towards a neighbouring F", "isotope": "59Co", "quadrupole_coupling_size_MHz": 101, "highest_NQR_line_MHz": 21.0}, "F1": {"Vzz_1e21_V_per_m2": 10.3, "asymmetry": 0.32}, "F2": {"Vzz_1e21_V_per_m2": -8.56, "asymmetry": 1.0}, "F3": {"Vzz_1e21_V_per_m2": 8.14, "asymmetry": 0.1}, "F4": {"Vzz_1e21_V_per_m2": 7.13, "asymmetry": 0.63}}}, "ground_state": {"method": "r²SCAN+U", "program": "dft", "energy_above_hull_meV_per_atom": 62, "magnetic_order": "antiferromagnetic"}, "notes_on_the_results": {"notes": ["By Löwdin's projections, Co's d orbitals hold 6.78 electrons, and dxy + dx²−y² − (dxz + dyz)/2 − dz² is +0.66, with z along the axis of Vzz. These counts move charge from anions to cations, so they compare only between sites with like neighbours, and to about 0.03 electron. A positive imbalance makes Vzz more positive, but uneven p orbitals, which aren't counted, often outweigh it.", "Where the asymmetry is near 1, Vzz's sign and axis say little.", "The remaining notes are on the crystal's structure and ground state.", "The crystal's structure is within 0.1 Å of space group P2_1/m.", "The crystal's relaxation began in space group C2/m with 12 atoms in the primitive cell, and didn't keep that symmetry.", "The crystal lies 62 meV per atom above another structure of this formula, one built by analogy with a form of AgPdF₄, in space group P2_1/c.", "The electrons with a U may settle in several states, and this is the lowest that a search found in this cell."]}, "run_times": {"this_property": ["r²SCAN+U single point with electric field gradients (24 atoms, 120 k-points, spin-polarised): 37 s on 16 vCPUs (AMD EPYC).", "r²SCAN+U single point (24 atoms, 120 k-points, spin-polarised): 58 s on 16 vCPUs (AMD EPYC).", "Together these used 25 vCPU-minutes."]}}